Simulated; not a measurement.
{"formula": "Fe2O3", "space_group": "R-3c", "property": "relaxed structure and ground state", "method": {"name": "MS2", "program": "VASP 6.6.1", "in_general": "The crystal is relaxed with density functional theory in VASP, a plane-wave PAW code, using MS2, a meta-GGA functional, with spin. DFT starts from a learned potential's guess (PET-MAD or PET-OMat) where that lies near the starting structure, and from the starting structure too where the guess goes far. A few collinear magnetic orders are tried wherever a moment survives, and the relaxation keeps the starting symmetry unless such an order lowers it. All this is at 0 K, for perfectly ordered crystals, without zero-point energy, spin–orbit coupling, a Hubbard U or long-range dispersion forces. VASP gives the energies, forces and stresses, and our own optimiser moves the atoms and the cell, with the stress corrected for the finite cutoff. In our tests, runs on one structure settled in states up to 0.17 eV per atom apart, and volumes were up to 8% too small."}, "caution": "Some of these results are doubtful; see the notes after them.", "structure": {"cell": {"a": 4.831, "c": 13.056}, "sites": [["Fe", "12c", 0, 0, 0.1515], ["O", "18e", 0.3056, 0, 0.25]], "relaxed_in": "MS2", "starting_structure": "a measured one from the Crystallography Open Database", "before_relaxation": {"space_group": "R-3c", "cell": {"a": 5.036, "c": 13.747}, "sites": [["Fe", "12c", 0, 0, 0.1448], ["O", "18e", 0.3061, 0, 0.25]]}}, "values": {"volume_Å3_per_atom": 8.79, "density_g_per_cm3": 6.03, "formation_energy_eV_per_atom": -1.622, "band_gap_eV": 0.12, "least_direct_gap_eV": 0.12, "magnetic_order": "ferromagnetic", "net_spin_moment_μB_per_formula_unit": 2.0, "largest_atomic_spin_moment_μB": 0.86}, "measured": ["Measured at an unlisted temperature: a = 5.036 Å and c = 13.747 Å (Maslen et al., Acta Crystallographica B, 1994; COD 2101167). The relaxed volume is 12.6% smaller. In the measured cell, the relaxed fractional coordinates put every atom within 0.10 Å of its measured place."], "notes_on_the_results": {"notes": ["Relaxed Fe₂O₃: space group R-3c, 10 atoms in the primitive cell, 8.79 Å³ per atom, 6.03 g/cm³", "Neighbours: Fe has 6 O (3 at 1.90 and 3 at 1.96 Å) [FeO₆ octahedron, angles 82 to 100°]. O has 4 Fe (2 at 1.90 and 2 at 1.96 Å). The shortest Fe–Fe distance is 2.57 Å.", "Formation energy: −1.622 eV per atom, from ferromagnetic bcc Fe (space group Im-3m) and O₂ molecules.", "Magnetism: undecided, since the runs disagree on how the lowest states rank. The results here are for one of them, which is ferromagnetic, with a net moment of 2.00 μB per formula unit (μ₀M = 0.530 T). The moments within atomic spheres, whose radii are about 0.4 of each atom's shortest bond and so grow with it, are Fe 0.86 μB.", "This is the lowest state found from 26 collinear starts. On one structure from earlier in the search, far from the final one, rougher runs with fewer k-points give the states these energies in meV per Fe, by the share of Fe–Fe pairs that are opposed: all at 2.24 Å, 2/3 at 2.83 Å and 1/3 at 3.50 Å, −150; all at 2.24 Å, half at 2.83 Å and half at 3.50 Å, −148; all at 2.24 Å, all at 2.83 Å and none at 3.50 Å, −144; all at 2.24 Å (0.7 μB on only half of the Fe), −26; parallel, 0. The lowest of them had no final run. The list leaves out further states, from +7.0 up.", "By our own fit to the orders' energies, the Fe–Fe pairs at 2.24 Å favour opposed spins, yet this order has them parallel. So a non-collinear order, which this search leaves out, may be lower.", "Band gap (MS2): 0.12 eV, direct, at Γ. Both edges belong to the minority spin."], "on_the_method": {"caveats": ["By our own fit to the orders' energies, the Fe–Fe pairs at 2.24 Å favour opposed spins, yet this order has them parallel. So a non-collinear order, which this search leaves out, may be lower."]}}, "run_times": {"this_calculation": ["VASP, MS2 single point, 22 runs: from 3.1 min (10 atoms, 5×5×5 k-mesh, light settings) to 4.1 h (20 atoms, 98 k-points, spin-polarised, light settings) on 4 vCPUs, summing to 16 h.", "VASP, MS2 single point, 12 runs (spin-polarised): from 3.5 min (10 atoms, 6×6×6 k-mesh) to 2.6 h (20 atoms, 108 k-points, light settings) on 16 vCPUs, summing to 7.9 h.", "The learned potential PET-OMat, finite-difference Hessian to precondition DFT's relaxation, 7 runs (10 atoms): 8 to 12 s each on 4 vCPUs (AMD EPYC), summing to 76 s.", "VASP, MS2 relaxation, 7 runs (10 atoms): from 5.6 min (6×6×6 k-mesh, 3 steps) to 24 min (6×6×6 k-mesh, spin-polarised, 6 steps) on 16 vCPUs (AMD EPYC), summing to 1.8 h.", "VASP, MS2 single point with band energies (10 atoms, 6×6×6 k-mesh, bands at 166 k-points, spin-polarised): 23 min on 16 vCPUs (AMD EPYC).", "Together these used 224 vCPU-hours."]}}